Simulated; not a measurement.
{"formula": "K2AlHF4", "space_group": "P4/mmm", "property": "refractive index and optical absorption", "method": {"name": "r²SCAN by independent particles, moved to HSE06's gap, without excitons, local fields, phonons or spin–orbit coupling", "program": "dft", "known_error": "In our tests on 54 crystals with direct gaps over 1.2 eV, it missed the refractive index measured below the gap by 3% on average, while Abbe numbers were about a quarter too high, and absorption near the edge was often only half the measured."}, "notes": ["The onsets rest on HSE06's gap, which is too narrow in such halides, and leave out excitons, which lower a real edge and so take back part of that error. In our tests on five, that gap lay from 1.5 eV under the measured edge of absorption to 0.3 above it.", "Coordinates of k are in the reciprocal axes of the conventional cell.", "The remaining notes are on the crystal's structure and ground state.", "The gap of a halide in r²SCAN is typically 25 to 35% too narrow, by our tests."], "values": {"refractive_index_at_long_wavelengths": 1.4, "electronic_permittivity": 1.95, "refractive_index_at_589_nm": 1.41, "refractive_index_at_589_nm_by_polarisation": {"across c": 1.39, "along c": 1.43}, "birefringence_at_long_wavelengths": 0.035, "birefringence_at_589_nm": 0.037, "abbe_number": 84, "onset_of_direct_absorption_at_1_per_μm_eV": 8.05, "onset_above_band_gap_eV": 0.62, "onset_of_direct_absorption_at_10_per_μm_eV": 8.38, "direct_absorption_at_589_nm_per_μm": 0, "efficiency_of_an_ideal_solar_cell_0.5_μm_thick_by_direct_absorption_percent": 0.0}, "structure": {"cell": {"a": 5.972, "c": 3.508}, "sites": [["K", "2e", 0, 0.5, 0.5], ["Al", "1a", 0, 0, 0], ["H", "1b", 0, 0, 0.5], ["F", "4j", 0.2125, 0.2125, 0]], "relaxed_in": "r²SCAN", "starting_structure": "a calculated one, made by putting other elements into a structure from the Materials Project or the Crystallography Open Database and relaxing it with the learned potential PET-OMat"}, "ground_state": {"method": "r²SCAN", "program": "dft", "energy_above_hull_meV_per_atom": 19, "magnetic_order": "none"}, "notes_on_the_results": {"notes": ["Every transition is moved up by 0.83 eV, which makes the least direct gap 8.05 eV, as in HSE06. The band gap in HSE06 is 7.43 eV, and without phonons nothing is absorbed between the two.", "The transition across r²SCAN's least direct gap, at a point near k = (0, 0, 0.23), is allowed: its Kane energy 2|p|²/m is 1.34 eV, as a mean over polarisations (0.00 across c and 4.0 along c).", "Some polarisation reaches 1 per μm at 8.05 eV, and at 8.28 eV all of them do, a spread of 0.23 eV. By axis, it is first reached at 8.28 eV across c and 8.05 eV along c.", "Up to 15 eV, the mean ε₂, smoothed by 0.1 eV, has 6 peaks, of which the lowest in energy and the most prominent are 0.62 at 8.5 eV, 1.0 at 9.1 eV, 1.5 at 10.6 eV and 1.7 at 12.2 eV."]}, "run_times": {"this_property": ["HSE06 single point with band energies (8 atoms, 54 k-points, bands at 4 k-points): 8 s on 16 vCPUs (Intel Xeon).", "r²SCAN single point with independent-particle optics (8 atoms, 128 k-points, 56 bands, k·p interpolation between the k-points): 13 s on 4 vCPUs (AMD EPYC).", "r²SCAN single point with independent-particle optics (8 atoms, 128 k-points, 1 k-point for the optics, 20 empty bands): 4 s on 4 vCPUs (AMD EPYC).", "Together these used 3.3 vCPU-minutes."]}}